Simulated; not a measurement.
{"formula": "Zn2V3O8", "space_group": "P1", "property": "surface energy and band edges", "of": {"face": "(-1 1 1)", "terminations": ["O, with O at 0.28 Å, V at 0.57 Å and Zn at 0.75 Å beneath it as cut", "O, with O at 0.26 Å, V at 0.60 Å and Zn at 0.81 Å beneath it as cut"]}, "method": {"name": "r²SCAN+U (U = 1 eV on V) on a slab", "program": "dft"}, "notes": ["Those differ slightly, which adds to the error of any difference between the runs, and can by itself fail a check.", "The cut breaks 8.9 V–O (1.77 to 2.09 Å) and 4.4 Zn–O (1.96 to 1.97 Å) bonds per nm², for the two new faces together.", "The slab's two sides differ, so its energy and stress are their means, and any pair of numbers is in the order of the terminations.", "In the slab, the orbitals that have a U started from the crystal's own filling. The free atoms were slightly shaken. The outer ions' other fillings weren't searched, and one may lie lower.", "The slab is bare and stoichiometric. A learned potential (PET-OMat) chose its cut and starting positions, from which r²SCAN+U relaxed it, with its middle held.", "The remaining notes are on the crystal's structure and ground state.", "r²SCAN+U can choose the wrong magnetic order, or give one to a crystal that really has none.", "A U can give moments to a compound with one d electron that really has none, as it does the metal SrVO₃, and VO₂, whose ions really pair.", "With a U, an order of the d orbitals can distort a crystal far more than it really does."], "caution": "Some of these results are doubtful; see the notes after them.", "structure": {"cell": {"a": 4.987, "b": 5.876, "c": 5.894, "alpha": 60.18, "beta": 89.2, "gamma": 72.54}, "sites": [["Zn", "1a", 0, 0, 0], ["Zn", "1a", 0.2793, 0.2439, 0.3809], ["V", "1a", 0.1148, 0.644, 0.677], ["V", "1a", 0.6235, 0.6022, 0.9562], ["V", "1a", 0.6321, 0.6177, 0.4164], ["O", "1a", 0.392, 0.4197, 0.5555], ["O", "1a", 0.3928, 0.8435, 0.5782], ["O", "1a", 0.3993, 0.4041, 0.0271], ["O", "1a", 0.42, 0.8452, 0.0694], ["O", "1a", 0.8636, 0.4021, 0.2879], ["O", "1a", 0.8798, 0.8292, 0.3446], ["O", "1a", 0.8825, 0.4028, 0.7869], ["O", "1a", 0.8982, 0.8279, 0.8132]], "relaxed_in": "r²SCAN+U (U = 1 eV on V)", "starting_structure": "a calculated one from the Alexandria database", "slab": {"atoms": 104, "thickness_A": 12.5, "surface_cell": {"a": 8.77, "b": 10.65, "gamma": 74.1}}}, "values": {"mean_surface_energy_J_per_m2": null, "ionisation_energy_eV": null, "electron_affinity_eV": null}, "ground_state": {"method": "r²SCAN+U", "program": "dft", "energy_above_hull_meV_per_atom": 30, "magnetic_order": "ferrimagnetic"}, "notes_on_the_results": {"notes": ["The slab, or the cell that it's set against, may not have kept the crystal's state of spins and orbitals, since the slab has under a quarter of that cell's gap. So its figures are unreliable, and none is given as a value.", "The remaining notes are on the crystal's structure and ground state.", "The crystal's relaxation began in space group C2/m with 13 atoms in the primitive cell, and didn't keep that symmetry.", "Against the structure on which the magnetic orders were first compared, the lowest one's relaxation strains the crystal by up to 1.6% and shifts atoms by up to 0.14 Å."], "on_the_method": {"known_error": "None applies, since it gives no value."}}, "run_times": {"this_property": ["The learned potential PET-OMat, first guess at the structure, which DFT may not use (26 atoms): 14 s on 4 vCPUs (AMD EPYC).", "The learned potential PET-OMat, screening and relaxations of candidate slabs, 7 runs: from 7 s (at most 96 atoms) to 4.7 min (at most 96 atoms, 7 faces) on 16 vCPUs, summing to 17 min.", "r²SCAN+U single point, 17 runs (spin-polarised): from 22 s (26 atoms, 48 k-points) to 24 min (156 atoms, 6 k-points, cell with vacuum) on 16 vCPUs (AMD EPYC), summing to 72 min.", "r²SCAN+U single point, 5 runs (spin-polarised, cell with vacuum): from 7.2 min (130 atoms, 8 k-points) to 2.8 h (156 atoms, 42 k-points) on 32 vCPUs, summing to 6.9 h.", "r²SCAN+U relaxation in a fixed cell, 7 runs (spin-polarised): from 59 s (26 atoms, 48 k-points, 7 steps) to 14 min (130 atoms, 12 k-points, cell with vacuum, 8 steps) on 16 vCPUs (AMD EPYC), summing to 51 min.", "r²SCAN+U single point, 3 runs (spin-polarised, cell with vacuum): from 24 min (130 atoms, 8 k-points) to 96 min (156 atoms, 6 k-points) on 32 vCPUs (AMD EPYC), summing to 2.4 h.", "r²SCAN+U single point, out of memory (156 atoms, 40 k-points, spin-polarised, cell with vacuum): 2.1 min on 32 vCPUs (Intel Xeon).", "r²SCAN+U relaxation in a fixed cell, with its SCF unconverged (78 atoms, 6 k-points, spin-polarised, cell with vacuum): 14 min on 16 vCPUs (AMD EPYC).", "r²SCAN+U relaxation in a fixed cell (78 atoms, 6 k-points, spin-polarised, cell with vacuum, 22 steps): 2.7 h on 32 vCPUs (AMD EPYC).", "r²SCAN+U single point with band energies, 2 runs (130 atoms, 15 k-points, bands at 17 k-points, spin-polarised, cell with vacuum): 10 to 11 min each on 16 vCPUs (AMD EPYC).", "r²SCAN+U single point with band energies (13 atoms, 64 k-points, bands at 1 k-point, spin-polarised): 34 s on 4 vCPUs (AMD EPYC).", "HSE06 single point with band energies (13 atoms, 64 k-points, bands at 5 k-points, spin-polarised): 87 s on 16 vCPUs (AMD EPYC).", "HSE06 single point, 2 runs (78 atoms, 6 k-points, spin-polarised, cell with vacuum): 79 min to 1.8 h each on 32 vCPUs (AMD EPYC).", "Together these used 533 vCPU-hours.", "These runs were for 6 cuts of its faces together."]}}